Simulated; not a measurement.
{"formula": "ZnMnScS4", "space_group": "Imma", "property": "plasma frequency and Fermi velocity", "method": {"name": "r²SCAN", "program": "The DFT code and BoltzTraP2 26.3.1", "known_error": "In our tests on 28 metals, its plasma frequencies missed the measured ones by 13% in the median and were mostly too high, most of all in the magnets Fe and FeSn, at 1.7 and 2.6 times the measured."}, "notes": ["BoltzTraP2 interpolated the bands from 865 irreducible k-points. The sums over the Fermi surface are at 300 K, without spin–orbit coupling. The plasma frequency is Drude's, unscreened. All electrons are taken to have one mean free path λ, which isn't calculated. Correlations that make electrons heavier are left out.", "These are the figures of the magnetic order that is given, and can change much with that order.", "The remaining notes are on the crystal's structure and ground state.", "Without a U, r²SCAN can turn an insulating sulfide or selenide with moments into a metal, as r²SCAN did GaV₄S₈ in our tests, though most such metals had no gap in HSE06 either.", "r²SCAN can give a metal moments that are too large, or that the real one lacks, and can choose the wrong order."], "structure": {"cell": {"a": 7.368, "b": 7.365, "c": 10.079}, "sites": [["Zn", "4e", 0, 0.25, 0.6268], ["Mn", "4a", 0, 0, 0], ["Sc", "4c", 0.25, 0.25, 0.25], ["S", "8h", 0, 0.0089, 0.239], ["S", "8i", 0.2316, 0.25, 0.9976]], "relaxed_in": "r²SCAN", "starting_structure": "a calculated one from the Alexandria database"}, "values": {"plasma_frequency_eV": 1.54, "rms_fermi_velocity_1e5_m_per_s": 3.24, "resistivity_times_mean_free_path_1e-16_ohm_m2": 69.6, "lowest_plasma_frequency_eV": 1.38, "highest_plasma_frequency_eV": 1.82, "resistivity_times_mean_free_path_along_best_axis_1e-16_ohm_m2": 52.4, "resistivity_times_mean_free_path_along_worst_axis_1e-16_ohm_m2": 89.7, "spin_polarisation_of_current_percent": 100}, "ground_state": {"method": "r²SCAN", "program": "dft", "energy_above_hull_meV_per_atom": 50, "magnetic_order": "ferromagnetic"}, "notes_on_the_results": {"notes": ["The plasma frequency is 1.82 eV along b, 1.39 along a and 1.38 along c, with a root mean square of 1.54.", "The resistivity times λ is 52.4 × 10⁻¹⁶ Ω m² along b, 77.6 along a and 89.7 along c, with a harmonic mean of 69.6.", "The mean plasma frequency is 1.54 eV for the majority spin and 0.00 eV for the minority spin, which add in squares. In these sums the two spins have 0.17 and 0.00 states per eV and atom. With one relaxation time, the current's spin polarisation is 100%, in favour of the majority spin."]}, "run_times": {"this_property": ["r²SCAN single point with band energies, 8 runs (14 atoms, 384 k-points, spin-polarised): from 22 s (bands at 58 k-points) to 73 s (bands at 433 k-points) on 16 vCPUs (AMD EPYC), summing to 7.0 min.", "BoltzTraP2, band interpolation and Boltzmann transport, 4 runs (14 atoms, 5 bands): from 3 s (58 irreducible k-points) to 7 s (865 irreducible k-points) on 4 vCPUs (AMD EPYC), summing to 17 s.", "Together these used 1.9 vCPU-hours."]}}